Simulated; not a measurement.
{"formula": "LaMnNiC2", "space_group": "I-4m2", "property": "electric field gradients and quadrupole couplings", "method": {"name": "r²SCAN", "program": "our DFT code", "known_error": "In our tests on 74 crystals, 83 quadrupole couplings of various elements lay typically 10% from the measured ones, and within 25% four times in five, though small ones can be far off."}, "notes": ["The gradients are for atoms at rest. Vzz is the tensor's principal value of largest size. A coupling is the size of eQVzz/h, for the isotope's tabulated quadrupole moment Q (Stone, IAEA, INDC(NDS)-0833, 2021).", "The gradient at Ni is less sure than the known error says. In our repeats of gradients over 0.3 × 10²¹ V/m² that passed our other checks, our DFT code's and VASP's sizes differed by over a quarter at 17 of 48 sites of Ni and 12 of 44 of Ir, against 4% of all others."], "caution": "Some of these results are doubtful; see the notes after them.", "values": {"sites": {"La": {"Vzz_1e21_V_per_m2": -18.0, "asymmetry": 0.0, "isotope": "139La", "quadrupole_coupling_size_MHz": 89.5, "highest_NQR_line_MHz": 19.2}, "Mn": {"Vzz_1e21_V_per_m2": 1.71, "asymmetry": 0.0, "Vzz_axis": "along c", "isotope": "55Mn", "quadrupole_coupling_size_MHz": 13.7, "highest_NQR_line_MHz": 4.1}, "Ni": {"Vzz_1e21_V_per_m2": 2.35, "asymmetry": 0.0, "isotope": "61Ni", "quadrupole_coupling_size_MHz": 9.19, "highest_NQR_line_MHz": 4.6}, "C": {"Vzz_1e21_V_per_m2": -1.01, "asymmetry": 0.39}}}, "structure": {"cell": {"a": 3.407, "c": 10.69}, "sites": [["La", "2a", 0, 0, 0], ["Mn", "2c", 0, 0.5, 0.25], ["Ni", "2d", 0, 0.5, 0.75], ["C", "4e", 0, 0, 0.3392]], "relaxed_in": "r²SCAN", "starting_structure": "a guess, made by putting other elements into a known structure and scaling its cell"}, "ground_state": {"method": "r²SCAN", "program": "our DFT code", "energy_above_hull_meV_per_atom": 178, "magnetic_order": "none"}, "notes_on_the_results": {"notes": ["By Löwdin's projections, Mn's d orbitals hold 5.89 electrons, and dxy + dx²−y² − (dxz + dyz)/2 − dz² is −0.23, with z along the axis of Vzz. These counts move charge from anions to cations, so they compare only between sites with like neighbours, and to about 0.03 electron. A positive imbalance makes Vzz more positive, but uneven p orbitals, which aren't counted, often outweigh it.", "At La, Ni and C, a coarser mesh of k-points may change the gradient by up to a quarter, or by 0.04 × 10²¹ V/m² where it is small.", "The remaining notes are on the crystal's structure and ground state.", "The crystal's relaxation moved far from the starting structure."]}, "run_times": {"this_property": ["Our DFT code, r²SCAN single point with electric field gradients, 2 runs (5 atoms): 26 s (3,087 k-points) and 42 s (6,561 k-points) on 4 vCPUs (AMD EPYC).", "Our DFT code, r²SCAN single point (5 atoms, 1,600 k-points): 18 s on 4 vCPUs (AMD EPYC).", "Together these used 5.7 vCPU-minutes."]}}